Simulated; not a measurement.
{"formula": "CaMn2SbO4", "space_group": "C2/c", "property": "orbital make-up of the electronic states", "method": {"name": "r²SCAN+U (U = 1.7 eV on Mn), with Löwdin's projections of the states", "program": "our DFT code", "known_error": "In our tests on eleven compounds of Cr to Ni, VASP's U, which acts on other orbitals than our DFT code's, gave the d states 1 to 9 points more of the valence edge, in one made the lowest empty state another band's, and moved the d states' centre up by up to 0.4 eV and the anion's p down by up to 0.6 in the five where those were compared, while another choice of orbitals often changes a share by 10 to 60% of itself."}, "notes": ["Our DFT code projects the states on free atoms' orbitals, made orthogonal by Löwdin's method, and our own script averages over energy, so counts and shares are approximate.", "A shell's centre is the mean energy of the middle 80% of its filled states, over all its element's atoms, and its marks are the means around their 10% and 90% points. Its count includes its share of the bonds, so a formally empty shell has one too.", "What a shell has below the lowest energy that is counted, as in the 2s bands of N, O and F, is left out, so its count can be short.", "Energies are from the Fermi level, and states are counted down to −12 eV, or −17 for Sb 5s. A shell may have gaps between its marks, so its centre is a mean and needn't be a level. Weight in a distant band can pull a mark far out, and the centre too.", "The U lowers the filled states of the shell that it acts on and raises the empty ones, so these figures depend on its size.", "Densities of states are of both spins, and are converged to about 5%, except beside narrow peaks and in dips. Those at the Fermi level are averaged over about 0.1 eV, so beside a steep edge they take in its tail.", "The rest of the states lies in shells that aren't named, such as most elements' outer s, or in no orbital, as between the atoms. Most metals' empty p shells aren't projected on, so their neighbours' counts and shares take in part of that weight.", "The empty d shell of Ca is projected on for the shares, and not for the counts.", "The d shell of Ca is wide enough to take in part of the neighbours' states, so its weight at the Fermi level can be too high.", "These states are calculated without spin–orbit coupling, which would split Sb 5p.", "The remaining notes are on the crystal's structure and ground state.", "r²SCAN+U can choose the wrong magnetic order, or give one to a crystal that really has none."], "caution": "The crystal's structure or ground state is in some doubt; see the notes after the results.", "values": {"filled_shells": {"Mn 3d": {"electrons_per_atom": 5.2, "centre_eV": -4.36, "lower_mark_eV": -6.3, "upper_mark_eV": -2.1}, "Sb 5s": {"electrons_per_atom": 1.7, "centre_eV": -8.61, "lower_mark_eV": -10.9, "upper_mark_eV": -1.8}, "Sb 5p": {"electrons_per_atom": 2.1, "centre_eV": -4.73, "lower_mark_eV": -7.2, "upper_mark_eV": -0.9}, "O 2p": {"electrons_per_atom": 5.2, "centre_eV": -4.81, "lower_mark_eV": -6.8, "upper_mark_eV": -2.4}}, "states_at_the_fermi_level_per_eV_per_atom": 0.055, "mean_states_per_eV_per_atom_in_ranges_from_the_fermi_level": {"−1.5 to 0 eV": 0.14, "−0.3 to 0 eV": 0.047, "0 to 0.3 eV": 0.056, "0 to 1.5 eV": 0.14}, "shares_at_the_fermi_level_percent": {"Sb 5p": 53, "O 2p": 24, "Sb 5s": 11, "Mn 3d": 7, "Ca 3d": 2, "the rest": 3}, "states_at_the_fermi_level_per_eV_per_atom_of_its_element": {"Ca 3d": 0.01, "Mn 3d": 0.015, "Sb 5s": 0.047, "Sb 5p": 0.23, "O 2p": 0.026}}, "structure": {"cell": {"a": 8.833, "b": 9.066, "c": 6.571, "beta": 125.39}, "sites": [["Ca", "4c", 0.25, 0.25, 0], ["Mn", "4a", 0, 0, 0], ["Mn", "4d", 0.25, 0.25, 0.5], ["Sb", "4b", 0, 0.5, 0], ["O", "8f", 0.0311, 0.2486, 0.5364], ["O", "8f", 0.2001, 0.0116, 0.3869]], "relaxed_in": "r²SCAN+U (U = 1.7 eV on Mn)", "starting_structure": "a calculated one from the Alexandria database"}, "ground_state": {"method": "r²SCAN+U", "program": "our DFT code", "energy_above_hull_meV_per_atom": 288, "magnetic_order": "ferrimagnetic", "kind_of_order_is_decided_in_this_method": false}, "notes_on_the_results": {"notes": ["Within 1.5 eV of the Fermi level the density of states, per eV and atom and averaged over about 0.1 eV, is highest (0.37) at the lower end of that range. Within 1.5 eV of the Fermi level it is lowest (0.038) at −0.05 eV.", "The remaining notes are on the crystal's structure and ground state.", "Its opposed Mn moments are equal, as in an antiferromagnet, and it counts as ferrimagnetic only because no symmetry relates their sites.", "The electrons with a U may settle in several states, and this is the lowest that a search found in this cell.", "The crystal comes out as a metal with its U, which suits insulators: a U favours moments, and an order of charges or orbitals that would open a gap can be missed."]}, "run_times": {"this_property": ["Our DFT code, r²SCAN+U single point with density of states, 2 runs (16 atoms, 7×7×7 k-mesh, 12×12×12 k-mesh for the density of states, spin-polarised): 2.7 to 3.0 min each on 16 vCPUs (AMD EPYC).", "Of these, the runs added for the analysis of the shells (methods run: r²SCAN+U) used 43 vCPU-minutes.", "Of these, the runs added for the analysis of the Fermi level (methods run: r²SCAN+U) used 49 vCPU-minutes.", "A calculation may also rest on runs that weren't added for it."]}}